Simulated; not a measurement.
{"subject": "Segregation of Zr to the coherent interface of Cu(111) with two sheets of h-BN", "series": ["Guests at the coherent interface of Cu(111) with two sheets of h-BN, in which the guest changes", "Zr at the interfaces of Cu (fcc), in which the other material or the faces that meet changes"], "method": "Plane-wave PAW r²SCAN+rVV10, at a cutoff of 510 eV, with no spin–orbit coupling, zero-point energy or entropy. The periodic cell has 132 sites and one guest for every 0.66 nm² of the interface, 8.7 Å from its images. Its size is fixed, and its second interface, whose atoms are held, is 15.4 Å away across the Cu. The learned potential PET-MAD proposed forms at the interface from 17 starts. r²SCAN+rVV10 relaxed 4 of those forms, mostly the likeliest to be lowest. The perfect crystal, in a cell of 108 sites, was searched likewise. The starts had the guest both on sites and in holes, and an atom that it replaces goes to the perfect crystal. A guest beside a vacancy wasn't tried, and a large one may lie lower there. Nor was it tried on the sites of the BN or inside that, where it may lie lower. Relaxations ran to 0.015 eV/Å, looser than the program's default, on 6 k-points with a Gaussian smearing of 0.25 eV. Each energy is a single point on 37 k-points, at a smearing of 0.15 eV, with a search for lower electronic states, extrapolated to no smearing. In those the program solves a few k-points and interpolates to the rest, which isn't its default, and the search's trials take a coarser mesh. The other cells' meshes are about as dense. The other methods are such single points on r²SCAN+rVV10's lowest structures, scaled to their own volume of Cu: rev-vdW-DF2 (480 eV, lengths × 1.0138) and RPBE+D4 (480 eV, lengths × 0.998). Neighbours are an element's atoms up to 1.25 times as far as its nearest. A segregation energy is a form's energy less that of the guest's lowest form in the perfect crystal, so a negative one means that the interface binds it. Whether the guest would dissolve or precipitate isn't tested.", "known_errors": "In our tests on 6 cases at interfaces, twice the area moved the lowest segregation energy by 0.04 eV on average (8% of the mean size, and at most 0.11 eV), and the change in the work of separation by 0.07 eV on average (8% of the mean size, and at most 0.18 eV). Harder searches on other potentials found a form over 0.05 eV lower, in the bulk or at the interface, in none of 20 random cases, and on the faces in 4 of 20. None of those tests had a compound wire or SiO2. ", "lab_check": "Too few measurements could be compared to pass or fail our segregation energies at interfaces. Against the only one, a loosely measured enthalpy at Al's interface with Al₂O₃, r²SCAN bound the guest too weakly, by 57% of the measured size.", "clean_interface": {"method": "r²SCAN+rVV10", "surface_cells_of_wire_and_partner": [1, 1], "angle_between_their_shortest_lattice_vectors_deg": 0.0, "wire_strain_percent": 0, "partner_principal_strains_percent": [0.7, 0.7], "wire_thickness_A": 15.4, "partner_thickness_A": 6.4, "wire_atoms_in_a_full_layer": 12, "wire_atoms_added_at_the_interface": 0, "wires_outer_layers": [{"atoms": 12, "spacing_from_the_partners_first_layer_A": 3.12}], "pairs_across_the_interface": {"Cu-B": {"shortest_A": 3.44}, "Cu-N": {"shortest_A": 3.13}}, "work_of_separation_J_m2": 0.53, "work_of_parting_one_layer_within_the_wire_J_m2": 3.28, "found_by": "learned potentials' searches over translations and the number of the wire's atoms, with the lowest forms relaxed in r²SCAN+rVV10. The orientation and termination were chosen, and the interface was kept sharp."}, "in_the_perfect_crystal": [{"form": "in place of Cu", "r²SCAN+rVV10": {"site_without_the_guest": {"neighbours": "12 Cu at a mean 2.52 Å", "Voronoi_volume_A3": 11.3}, "guest_to_neighbours_A": {"Cu": [2.62, 2.62, 2.62, 2.62, 2.62, 2.62, 2.62, 2.62, 2.62, 2.62, 2.62, 2.62]}, "guest_Voronoi_volume_A3": 12.7, "largest_move_of_the_host_A": 0.11, "guest_Bader_charge_e": 1.51, "guest_Hirshfeld_moment_muB": 0.0}, "rev-vdW-DF2": {"guest_Hirshfeld_moment_muB": 0.0}, "RPBE+D4": {"guest_Hirshfeld_moment_muB": 0.0}}], "at_the_interface": [{"form": "in place of Cu, 1.6 Å from the plane (the roomiest site)", "such_places_per_nm2": 18.22, "r²SCAN+rVV10": {"site_without_the_guest": {"neighbours": "9 Cu at a mean 2.51 Å, 1 N at a mean 3.13 Å and 6 B at a mean 3.85 Å", "Voronoi_volume_A3": 13.8}, "guest_off_that_site_A": 0.51, "guest_to_neighbours_A": {"N": [2.49], "Cu": [2.64, 2.64, 2.64, 2.64, 2.64, 2.64, 2.91, 2.91, 2.91], "B": [3.04, 3.04, 3.04]}, "guest_Voronoi_volume_A3": 15.3, "largest_move_of_the_host_A": 0.13, "guest_Bader_charge_e": 1.52, "guest_Hirshfeld_moment_muB": 0.0, "segregation_energy_eV": -0.59}, "rev-vdW-DF2": {"guest_Hirshfeld_moment_muB": 0.0}, "RPBE+D4": {"guest_Hirshfeld_moment_muB": 0.0}}, {"form": "in place of Cu, 3.6 Å from the plane (the tightest site)", "such_places_per_nm2": 18.22, "r²SCAN+rVV10": {"site_without_the_guest": {"neighbours": "12 Cu at a mean 2.51 Å", "Voronoi_volume_A3": 11.2}, "guest_to_neighbours_A": {"Cu": [2.6, 2.6, 2.6, 2.61, 2.61, 2.61, 2.61, 2.61, 2.61, 2.75, 2.75, 2.75]}, "guest_Voronoi_volume_A3": 13.0, "largest_move_of_the_host_A": 0.36, "guest_Bader_charge_e": 1.54, "guest_Hirshfeld_moment_muB": 0.0, "segregation_energy_eV": -0.15}}, {"form": "on a site of Cu, whose atom it has pushed into a hole, 1.6 Å from the plane", "such_places_per_nm2": 18.22, "r²SCAN+rVV10": {"site_without_the_guest": {"neighbours": "9 Cu at a mean 2.51 Å, 1 N at a mean 3.13 Å and 6 B at a mean 3.85 Å", "Voronoi_volume_A3": 13.8}, "guest_off_that_site_A": 0.49, "guest_to_neighbours_A": {"N": [2.58], "Cu": [2.62, 2.64, 2.64, 2.64, 2.65, 2.65, 2.9, 2.94, 2.97], "B": [3.11, 3.13, 3.15]}, "guest_Voronoi_volume_A3": 15.9, "largest_move_of_the_host_but_for_the_pushed_atom_A": 0.35, "guest_Bader_charge_e": 1.52, "guest_Hirshfeld_moment_muB": 0.0, "segregation_energy_eV": 0.71}}, {"form": "on a site of Cu, whose atom it has pushed into a hole, 3.6 Å from the plane", "such_places_per_nm2": 18.22, "r²SCAN+rVV10": {"site_without_the_guest": {"neighbours": "12 Cu at a mean 2.51 Å", "Voronoi_volume_A3": 11.2}, "guest_to_neighbours_A": {"Cu": [2.6, 2.6, 2.6, 2.6, 2.61, 2.61, 2.61, 2.62, 2.62, 2.74, 2.77, 2.77]}, "guest_Voronoi_volume_A3": 13.0, "largest_move_of_the_host_but_for_the_pushed_atom_A": 0.41, "guest_Bader_charge_e": 1.53, "guest_Hirshfeld_moment_muB": 0.0, "segregation_energy_eV": 1.15}}], "lowest_form": {"segregation_energy_eV": {"r²SCAN+rVV10": -0.59, "rev-vdW-DF2": -0.36, "RPBE+D4": -0.85}, "agreement": "The methods agree on the sign. In r²SCAN+rVV10, rev-vdW-DF2 and RPBE+D4 the interface binds the guest. They span 0.49 eV, or 58% of the largest."}, "cohesion": {"method": "The cell is parted between its two materials by 13 Å of vacuum, with a dipole correction, and relaxed. The change in the work of separation is the guest's energy on the faces less that in its lowest form at the interface (Rice and Wang's measure), so a positive one strengthens it and a negative one embrittles it. This is ideal brittle parting, with no plasticity, and it matters only as far as the guest gathers there. r²SCAN+rVV10 relaxed 4 of the potential's forms on the faces. The two materials stay joined at the cell's second interface.", "lab_check": "This sort missed its lab check, of the sign of a guest's effect on adhesion. With the guest in the lowest form that counted on either face, r²SCAN (in some cases r²SCAN+rVV10) had the right sign in 12 of 13 cases where it lowers a measured adhesion, and in 6 of 11 where it raises one (3 of 11 before we found values on oxides' faces unsound, and stopped counting them). With the guest kept on the wire's face those were 9 of 13 and 9 of 11. Most of the measurements are loose, and a bare face can be far more reactive than a real one.", "with_the_guest_on_the_face_of_the_wire": {"form": "in place of Cu, 0.5 Å beyond the outermost plane of the face of Cu", "r²SCAN+rVV10": {"site_without_the_guest": {"neighbours": "9 Cu at a mean 2.51 Å"}, "guest_off_that_site_A": 0.47, "guest_to_neighbours_A": {"Cu": [2.63, 2.63, 2.63, 2.63, 2.63, 2.63, 2.84, 2.84, 2.84]}, "largest_move_of_the_host_A": 0.09, "guest_Bader_charge_e": 1.45, "guest_Hirshfeld_moment_muB": 0.0, "change_in_work_function_eV": -0.44, "segregation_energy_eV": -0.42}, "rev-vdW-DF2": {"guest_Hirshfeld_moment_muB": 0.0}, "RPBE+D4": {"guest_Hirshfeld_moment_muB": 0.0}, "change_in_work_of_separation_eV_per_guest": {"r²SCAN+rVV10": 0.17, "rev-vdW-DF2": 0.24, "RPBE+D4": -0.06}, "at_this_coverage": {"r²SCAN+rVV10": {"J_m2": 0.04, "percent_of_the_clean_work": 7.8}}, "agreement": "The methods disagree on the sign. In RPBE+D4 it lowers the work of separation of the interface. In r²SCAN+rVV10 and rev-vdW-DF2 it raises the work of separation of the interface. They span 0.30 eV, or 125% of the largest."}, "with_the_guest_on_the_face_of_the_other_material": {"form": "added, 2.1 Å beyond the outermost plane of the face of BN", "r²SCAN+rVV10": {"guest_to_neighbours_A": {"N": [2.55, 2.55, 2.55], "B": [2.59, 2.6, 2.6]}, "largest_move_of_the_host_A": 0.05, "guest_Bader_charge_e": 0.53, "guest_Hirshfeld_moment_muB": 2.96, "change_in_work_function_eV": -0.36, "segregation_energy_eV": 4.29}, "rev-vdW-DF2": {"guest_Hirshfeld_moment_muB": 2.9}, "RPBE+D4": {"guest_Hirshfeld_moment_muB": 2.92}, "change_in_work_of_separation_eV_per_guest": {"r²SCAN+rVV10": 4.88, "rev-vdW-DF2": 5.1, "RPBE+D4": 4.06}, "at_this_coverage": {"r²SCAN+rVV10": {"J_m2": 1.19, "percent_of_the_clean_work": 224.0}}, "agreement": "The methods agree on the sign. In r²SCAN+rVV10, rev-vdW-DF2 and RPBE+D4 it raises the work of this parting, which isn't the easiest. They span 1.04 eV, or 20% of the largest."}}, "structure": {"about": "The lowest form at the interface, relaxed in r²SCAN+rVV10, in Å, from the guest outwards. The interface is normal to z.", "cell": [[7.552, 4.36, 0.0], [-7.552, 4.36, 0.0], [-1.259, 0.727, 21.776]], "atoms": "Zr 0.00 0.00 0.00; N 0.01 -0.01 2.48; Cu 2.58 0.00 -0.54; Cu 1.29 -2.23 -0.54; Cu -1.28 2.24 -0.54; Cu -2.58 -0.01 -0.54; Cu 1.29 2.24 -0.54; Cu -1.30 -2.23 -0.54; Cu -1.25 0.72 -2.53; Cu 0.00 -1.44 -2.53; Cu 1.25 0.72 -2.53; B -1.27 0.73 2.66; B 0.01 -1.49 2.66; B 1.29 0.73 2.66; N -2.51 -0.01 2.72; N -1.25 2.17 2.72; N -1.25 -2.19 2.72; N 1.27 2.17 2.72; N 1.27 -2.19 2.72; N 2.53 -0.01 2.72; Cu 2.51 -1.45 -2.57; Cu -2.51 -1.45 -2.57; Cu 0.00 2.90 -2.57; B -2.51 -1.46 2.71; B 0.01 2.90 2.71; B 2.53 -1.46 2.71; Cu 3.77 2.18 -0.52; Cu 0.00 -4.36 -0.52; Cu 3.78 -2.18 -0.52; Cu -3.79 0.74 -2.58; Cu 1.26 -3.65 -2.58; Cu 3.79 0.74 -2.58; B -2.51 2.90 2.72; B -3.77 0.72 2.72; B 3.79 0.72 2.71; Cu -1.25 -0.73 -4.60; Cu 0.00 1.45 -4.60; Cu 1.26 -0.73 -4.60; Cu 5.03 0.00 -0.53; Cu -5.03 0.00 -0.53; N -3.77 2.17 2.72; N -3.76 -2.19 2.72; N 0.01 4.35 2.72; Cu -2.51 1.45 -4.61; Cu 0.00 -2.91 -4.61; Cu 2.52 1.45 -4.61; N -5.02 -0.01 2.73; N 5.05 -0.01 2.73; Cu -5.02 -1.45 -2.58; Cu 5.02 -1.45 -2.58; B 0.01 -0.01 5.89; B -5.02 -1.46 2.71; Cu -3.77 -0.73 -4.62; Cu -2.51 -2.91 -4.62; Cu 1.26 3.63 -4.62; Cu 2.52 -2.91 -4.62; Cu 3.78 -0.73 -4.62; N -1.25 0.72 5.88; N 0.01 -1.46 5.88; N 1.27 0.72 5.88; B -2.51 -0.01 5.89; B -1.25 2.17 5.89; B -1.25 -2.19 5.89; B 1.27 2.17 5.89; B 1.27 -2.19 5.89; B 2.53 -0.01 5.89; N -2.51 -1.46 5.88; N 0.01 2.90 5.88; N 2.53 -1.46 5.88; Cu 0.00 0.00 -6.65; Cu 6.30 0.71 -2.58; B -6.28 0.72 2.71; B 6.30 0.72 2.71; N -3.76 0.72 5.88; N -2.51 2.90 5.88; N -1.25 -3.64 5.88; N 3.79 0.72 5.88; Cu -2.51 0.00 -6.65; Cu -1.25 2.18 -6.65; Cu 1.26 -2.18 -6.65; Cu 2.52 0.00 -6.65; Cu -1.25 -2.18 -6.66; Cu 1.26 2.18 -6.66; B -3.76 2.17 5.89; B -3.76 -2.19 5.89; B -5.02 -0.01 5.89; B 5.05 -0.01 5.89; Cu 6.30 -0.73 -4.62; N -5.02 -1.46 5.88; Cu 0.00 -4.36 -6.66; Cu 3.78 2.18 -6.66; Cu 3.78 -2.18 -6.66; Cu -5.03 0.00 -6.66; Cu 5.04 0.00 -6.66; N -6.28 0.72 5.88; Cu -1.25 0.72 -8.70; Cu 0.00 -1.46 -8.70; Cu 1.26 0.72 -8.70; Cu -1.25 0.72 9.00; Cu 0.01 -1.46 9.00; Cu 1.27 0.72 9.00; Cu -2.51 -1.46 -8.70; Cu 0.00 2.90 -8.70; Cu 2.52 -1.46 -8.70; Cu -2.51 -1.46 9.00; Cu 0.01 2.90 9.00; Cu 2.53 -1.46 9.00; Cu -3.77 0.72 -8.71; Cu -1.25 -3.63 -8.71; Cu 2.52 2.90 -8.71; Cu 1.27 -3.63 -8.71; Cu 3.78 0.72 -8.71; B -7.54 -0.01 5.89; Cu -3.76 0.72 9.00; Cu -2.51 2.90 9.00; Cu -1.25 -3.64 9.00; Cu 3.79 0.72 9.00; Cu 5.04 -1.46 -8.71; Cu -5.02 -1.46 9.00; Cu -1.25 -0.73 -10.75; Cu 0.01 1.45 -10.75; Cu 1.27 -0.73 -10.75; Cu -6.28 0.72 9.00; Cu -2.50 1.45 -10.75; Cu 0.01 -2.91 -10.75; Cu 2.53 1.45 -10.75; Cu -3.77 -0.73 -10.75; Cu 2.53 -2.91 -10.75; Cu 3.79 -0.73 -10.75; Cu 5.04 1.45 -10.75; Cu -6.28 -0.73 -10.75; Cu 6.31 -0.73 -10.75"}, "run_times": ["r²SCAN+rVV10 stresses of the perfect crystal, for its lattice, in the DFT code (1 atoms): 5 s on 16 vCPUs (AMD EPYC).", "relaxations with the learned potential PET-MAD, which propose the guest's sites, 3 runs (108 to 132 atoms): 107 to 226 s each on 16 vCPUs (AMD EPYC, Intel Xeon).", "r²SCAN+rVV10 relaxation, 16 runs (108 to 133 atoms): 99 to 776 s each on 8 vCPUs (AMD EPYC, AMD EPYC 9755, Intel Xeon).", "r²SCAN+rVV10 single point, with a search for lower electronic states, in the DFT code, 8 runs (108 to 133 atoms): 608 to 918 s each on 16 vCPUs (AMD EPYC, AMD EPYC 9755, Intel Xeon).", "rev-vdW-DF2 stresses of the perfect crystal, for its lattice, in the DFT code (1 atoms): 6 s on 16 vCPUs (AMD EPYC).", "rev-vdW-DF2 single point, with a search for lower electronic states, in the DFT code, 3 runs (108 to 132 atoms): 297 to 533 s each on 16 vCPUs (AMD EPYC, Intel Xeon).", "RPBE+D4 stresses of the perfect crystal, for its lattice, in the DFT code (1 atoms): 6 s on 16 vCPUs (AMD EPYC).", "RPBE+D4 single point, with a search for lower electronic states, in the DFT code, 3 runs (108 to 132 atoms): 377 to 437 s each on 16 vCPUs (AMD EPYC, Intel Xeon).", "rev-vdW-DF2 single point, with a search for lower electronic states, in the DFT code, 4 runs (132 to 133 atoms): 23 to 59 s each on one H100.", "RPBE+D4 single point, with a search for lower electronic states, in the DFT code, 4 runs (132 to 133 atoms): 21 to 74 s each on one H100.", "r²SCAN+rVV10 single point, with a search for lower electronic states, in the DFT code, 2 runs (132 to 133 atoms): 70 to 99 s each on one H100.", "r²SCAN+rVV10 single point, with a search for lower electronic states, in the DFT code, in which at least one calculation stopped for want of memory (133 atoms): 2,475 s on 16 vCPUs (Intel Xeon).", "r²SCAN+rVV10 single point, with a search for lower electronic states, in the DFT code (133 atoms): 1,802 s on 32 vCPUs (Intel Xeon).", "r²SCAN+rVV10 relaxation (133 atoms): 22 s on one H100."]}